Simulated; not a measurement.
{"formula": "ScTi2In", "space_group": "Cmcm", "property": "orbital make-up of the electronic states", "method": {"name": "r²SCAN, with Löwdin's projections of the states", "program": "our DFT code", "known_error": "In our tests on 61 crystals, our DFT code and VASP agreed within 0.05 eV on a centre and 1 point on a share nine times in ten, but another choice of orbitals often changes a share by 10 to 60% of itself, and typically moves a centre by 0.1 eV, or by 0.3 for an early metal's d and 0.7 for a metal's p."}, "notes": ["Our DFT code projects the states on free atoms' orbitals, made orthogonal by Löwdin's method, and our own script averages over energy, so counts and shares are approximate.", "A shell's centre is the mean energy of the middle 80% of its filled states, over all its element's atoms, and its marks are the means around their 10% and 90% points. Its count includes its share of the bonds, so a formally empty shell has one too.", "Energies are from the Fermi level, and states are counted down to −17 eV. A shell may have gaps between its marks, so its centre is a mean and needn't be a level. Weight in a distant band can pull a mark far out, and the centre too.", "Densities of states are of both spins, and are converged to about 5%, except beside narrow peaks and in dips. Those at the Fermi level are averaged over about 0.1 eV, so beside a steep edge they take in its tail.", "The rest of the states lies in shells that aren't named, such as most elements' outer s, or in no orbital, as between the atoms. Most metals' empty p shells aren't projected on, so their neighbours' counts and shares take in part of that weight.", "The d shell of Sc is wide enough to take in part of the neighbours' states, so its weight in the filled states and at the Fermi level can be too high.", "These states are calculated without spin–orbit coupling, which would split In 5p.", "The remaining notes are on the crystal's structure and ground state.", "r²SCAN can give a metal moments that are too large, or that the real one lacks, and can choose the wrong order."], "values": {"filled_shells": {"Sc 3d": {"electrons_per_atom": 1.9, "centre_eV": -1.52, "lower_mark_eV": -4.0, "upper_mark_eV": -0.4}, "Ti 3d": {"electrons_per_atom": 2.8, "centre_eV": -1.37, "lower_mark_eV": -2.8, "upper_mark_eV": -0.5}, "In 5s": {"electrons_per_atom": 1.2, "centre_eV": -6.17, "lower_mark_eV": -7.3, "upper_mark_eV": -3.6}, "In 5p": {"electrons_per_atom": 2.9, "centre_eV": -2.18, "lower_mark_eV": -4.2, "upper_mark_eV": -0.9}}, "states_at_the_fermi_level_per_eV_per_atom": 0.48, "mean_states_per_eV_per_atom_in_ranges_from_the_fermi_level": {"−1.5 to 0 eV": 0.99, "−0.3 to 0 eV": 0.46, "0 to 0.3 eV": 0.7, "0 to 1.5 eV": 1.11}, "shares_at_the_fermi_level_percent": {"Ti 3d": 59, "Sc 3d": 28, "In 5p": 6, "the rest": 7}, "states_at_the_fermi_level_per_eV_per_atom_of_its_element": {"Sc 3d": 0.53, "Ti 3d": 0.57, "In 5s": 0.004, "In 5p": 0.12}}, "structure": {"cell": {"a": 5.963, "b": 11.061, "c": 4.911}, "sites": [["Sc", "4c", 0, 0.1832, 0.25], ["Ti", "8g", 0.2572, 0.4328, 0.25], ["In", "4c", 0, 0.6649, 0.25]], "relaxed_in": "r²SCAN", "starting_structure": "a calculated one from the Open Quantum Materials Database"}, "ground_state": {"method": "r²SCAN", "program": "our DFT code", "energy_above_hull_meV_per_atom": 33, "magnetic_order": "ferromagnetic"}, "notes_on_the_results": {"notes": ["Within 1.5 eV of the Fermi level the density of states, per eV and atom and averaged over about 0.1 eV, is highest (1.69) at −1.35 eV. It stays above half of that from −1.98 to −0.73 eV, which reaches beyond those 1.5 eV. Within 1.5 eV of the Fermi level it is lowest (0.45) at −0.10 eV.", "The remaining notes are on the crystal's structure and ground state.", "The search of magnetic orders also led to another form, with space group P2_1/m and 20.17 Å³ per atom, which is 6 meV per atom lower, and which the energy above the hull doesn't count."]}, "run_times": {"this_property": ["Our DFT code, r²SCAN single point with density of states (8 atoms, 7×7×7 k-mesh, 2,366-point k-mesh for the density of states, spin-polarised): 73 s on 16 vCPUs (Intel Xeon)."]}}